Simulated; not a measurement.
{"formula": "BiGaO3", "space_group": "Pcca", "property": "core-level binding energy in X-ray photoemission", "of": {"line": "Ga 2p3/2"}, "method": {"name": "HSE06 without the valence electrons' spin–orbit coupling, with a core electron taken out of one atom in a supercell of 80 atoms, and the valence electrons relaxed (ΔSCF)", "program": "dft", "known_error": "In our tests without moments, this calculation in HSE06 put 15 measured lines of elements past Ti too low by 0.4 to 2.8 eV, so only differences between one element's crystals should be set against measurements."}, "notes": ["The hole leaves the supercell charged. The DFT code adds 0.42 eV for its periodic images, with the electrons' permittivity of 4.5 to 5.1 that it gives in r²SCAN.", "Counted from the valence band's top, an energy tells as much of that top as of the atom's charge, and a spectrum that is counted from the Fermi level would lie higher.", "The energies are the calculation's own, with no measured line to set their scale. In the supercell, the DFT code's search for a lower state of the electrons was off. Satellites, vibrations and surfaces are left out.", "The remaining notes are on the crystal's structure and ground state.", "The measured crystal that matches it was made under high pressure, and may be only metastable at normal pressure.", "With spin–orbit coupling a gap in r²SCAN is usually too narrow, so it needn't be nearer the real one than the gap without."], "caution": "The crystal's structure or ground state is in some doubt; see the notes after the results.", "values": {"binding_energy_from_the_valence_band_top_eV": 1112.54, "counted_from": "the valence band's top"}, "structure": {"cell": {"a": 5.432, "b": 5.141, "c": 9.967}, "sites": [["Bi", "4d", 0.25, 0, 0.1106], ["Ga", "4e", 0.25, 0.5, 0.3574], ["O", "4c", 0, 0.3625, 0.25], ["O", "8f", 0.0972, 0.2311, 0.9479]], "relaxed_in": "r²SCAN", "starting_structure": "a measured one from the Crystallography Open Database"}, "ground_state": {"method": "r²SCAN", "program": "dft", "energy_above_hull_meV_per_atom": 16, "magnetic_order": "none"}, "notes_on_the_results": {"notes": ["The same calculation in plain r²SCAN gives 1118.47 eV. Part of that difference is the core's own, and alike in all of the element's crystals.", "The energies include +0.06 eV, by which a finer search of the k-points moves their zero in the ground state's own functional.", "The remaining notes are on the crystal's structure and ground state.", "Only estimates put some other structures of this formula higher, so one may still be lower. They rest partly on a stored DFT result in the DFT code's r²SCAN+rVV10, shifted by a fit to the scale of the DFT code's r²SCAN, and partly on a structure that a learned potential relaxed, and DFT didn't.", "Without spin–orbit coupling, a wide gap in r²SCAN of an oxide of Bi is typically within about 10% of the measured edge of absorption."]}, "run_times": {"this_property": ["HSE06 single point (20 atoms, 16 k-points): 31 s on 16 vCPUs (AMD EPYC).", "r²SCAN DFPT permittivity and Born charges with their ground state (20 atoms, 64 k-points, 240-point k-mesh for the field's response in a reduced basis): 2.8 min on 16 vCPUs (AMD EPYC).", "pydefect, image-charge correction: 2 s on 4 vCPUs (Intel Xeon).", "HSE06 ΔSCF core-level binding energy from a ground state and a spin-polarised core-hole run (80 atoms, 4 k-points): 13 min on 32 vCPUs (AMD EPYC).", "r²SCAN single point (20 atoms, 16 k-points): 5 s on 4 vCPUs (AMD EPYC).", "r²SCAN ΔSCF core-level binding energy from a ground state and a spin-polarised core-hole run (80 atoms, 4 k-points): 54 s on 16 vCPUs (AMD EPYC).", "Together these used 7.9 vCPU-hours."]}}